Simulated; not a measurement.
{"formula": "Ca8Sb5As", "space_group": "I-4", "property": "relaxed structure and formation energy", "method": {"name": "r²SCAN+rVV10", "program": "dft"}, "notes": ["A learned potential took the relaxation's first steps, and DFT finished it. No distortion of lower symmetry was looked for, except any that an order of spins or orbitals brings, so the crystal may be unstable against one.", "The values with spin–orbit coupling rest on a further run, with no atom moved. All the others leave it out.", "The hull is built from a list of measured and predicted phases of these elements, in the same method. Most of those were relaxed by a learned potential and then loosely by DFT, which in a few left the potential's cell as it was.", "The states at the Fermi level are averaged over about 0.1 eV.", "A label such as Ca1 counts that element's sites, in the structure's order.", "The formation energy is relative to fcc Ca, rhombohedral Sb and grey As.", "Our list of phases has no other structure of this formula, so none was compared."], "structure": {"cell": {"a": 9.312, "c": 9.396}, "sites": [["Ca", "8g", 0.0709, 0.1884, 0.3013], ["Ca", "8g", 0.0742, 0.3281, 0.956], ["Sb", "2a", 0, 0, 0], ["Sb", "8g", 0.1225, 0.2513, 0.6287], ["As", "2c", 0, 0.5, 0.25]], "relaxed_in": "r²SCAN+rVV10", "before_relaxation": {"source": "a calculated one from the Alexandria database", "space_group": "I-4", "cell": {"a": 9.385, "c": 9.482}, "sites": [["Ca", "8g", 0.0704, 0.1889, 0.3016], ["Ca", "8g", 0.0741, 0.3277, 0.9554], ["Sb", "2a", 0, 0, 0], ["Sb", "8g", 0.1225, 0.2515, 0.6286], ["As", "2c", 0, 0.5, 0.25]]}}, "values": {"formation_energy_eV_per_atom": -1.203, "energy_above_hull_meV_per_atom": 36, "cohesive_energy_eV_per_atom": 3.69, "band_gap_eV": 0.0, "states_at_fermi_level_per_eV_per_atom": 0.67, "unenhanced_sommerfeld_coefficient_mJ_per_K2_per_mol_of_atoms": 1.57, "density_g_per_cm3": 4.09, "volume_Å3_per_atom": 29.1, "magnetic_order": "none", "formation_energy_with_spin_orbit_eV_per_atom": -1.209, "band_gap_with_spin_orbit_eV": 0.0, "states_at_fermi_level_with_spin_orbit_per_eV_per_atom": 0.58, "dimensions_of_bonding": 3, "is_polar": false, "nearest_neighbours_Å": {"Ca–As": 3.01, "Ca–Sb": 3.13}, "neighbours": {"Ca1": "1 As at 3.01 Å, 5 Sb at 3.13 to 3.41 Å and 2 Ca at 3.50 and 3.61 Å", "Ca2": "5 Sb at 3.14 to 3.34 Å, 1 As at 3.27 Å and 3 Ca (1 at 3.49, 1 at 3.50 and 1 at 3.61 Å)", "Sb1": "8 Ca (4 at 3.16 and 4 at 3.40 Å)", "Sb2": "8 Ca at 3.13 to 3.41 Å", "As": "8 Ca (4 at 3.01 and 4 at 3.27 Å)"}, "lowest_mixture_of_other_formulas": [{"formula": "Ca4Sb3", "space_group": "Pbam", "share_of_atoms": 0.833, "formation_energy_eV_per_atom": -1.21, "structure_is_by_analogy": true}, {"formula": "Ca4As3", "space_group": "Pbam", "share_of_atoms": 0.167, "formation_energy_eV_per_atom": -1.383, "structure_is_from": "the Materials Project"}], "energy_above_that_mixture_meV_per_atom": 36}, "notes_on_the_results": {"notes": ["The relaxed crystal is itself among the listed phases, one from Alexandria.", "No lower state came from starting with parallel or opposed spins.", "Its Fermi level lies about 0.7 eV below a gap of about 1.4 eV, with 2 holes between them for every 14 atoms."], "on_the_method": {"known_error": "On compounds with a large volume per atom in our tests, it missed measured formation enthalpies by 0.06 eV per atom and volumes by 1.7% on average. Its competing phases and elements may have used any of our builds. Put on one zero, their energies agreed within 0.13 meV per atom in nine of ten, but about one magnetic run in fifty ended in another state."}}, "run_times": {"relaxation_and_ground_state": ["The learned potential PET-MAD, first guess at the structure, which DFT may not use (14 atoms): 12 s on 4 vCPUs (AMD EPYC).", "r²SCAN+rVV10 single point, 2 runs (14 atoms): 20 s (3×3×3 k-mesh, spin-polarised) and 21 s (96 k-points, light settings) on 4 vCPUs (AMD EPYC).", "r²SCAN+rVV10 single point, 9 runs: from 13 s (14 atoms, 96 k-points, spin-polarised, light settings) to 36 s (28 atoms, 48 k-points, spin-polarised, light settings) on 16 vCPUs (AMD EPYC), summing to 3.2 min.", "r²SCAN+rVV10 relaxation (14 atoms, 96 k-points, 4 steps): 18 s on 16 vCPUs (AMD EPYC).", "r²SCAN+rVV10 single point with band energies (14 atoms, 108 k-points, bands at 89 k-points): 26 s on 16 vCPUs (AMD EPYC).", "r²SCAN+rVV10 single point with density of states (14 atoms, 4×4×4 k-mesh, 8×8×8 k-mesh for the density of states): 27 s on 16 vCPUs (AMD EPYC).", "r²SCAN+rVV10+SOC single point with density of states (14 atoms, 4×4×4 k-mesh, 8×8×8 k-mesh for the density of states): 74 s on 16 vCPUs (AMD EPYC).", "Together these used 94 vCPU-minutes."]}}